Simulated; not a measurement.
{"formula": "CaMg2Ag4Al", "space_group": "R-3m", "property": "relaxed structure and formation energy", "method": {"name": "r²SCAN", "program": "dft", "known_error": "On alloys and other crystals with few anions or none in our tests, it missed measured formation enthalpies by 0.05 eV per atom and volumes by 1.5% on average. Its competing phases and elements may have used any of our builds. Put on one zero, their energies agreed within 0.13 meV per atom in nine of ten, but about one magnetic run in fifty ended in another state."}, "notes": ["A learned potential took the relaxation's first steps, and DFT finished it. No distortion of lower symmetry was looked for, except any that an order of spins or orbitals brings, so the crystal may be unstable against one.", "The hull is built from a list of measured and predicted phases of these elements, in the same method. Most of those were relaxed by a learned potential and then loosely by DFT, which in a few left the potential's cell as it was.", "In our tests the cohesive energies of 22 transition metals missed by 0.4 eV per atom on average, and a compound carries its elements' errors in proportion.", "The states at the Fermi level are averaged over about 0.1 eV.", "A label such as Ag1 counts that element's sites, in the structure's order.", "The formation energy is relative to fcc Ca, hcp Mg, fcc Ag and fcc Al.", "Our list of phases has no other structure of this formula, so none was compared."], "values": {"formation_energy_eV_per_atom": -0.161, "energy_above_hull_meV_per_atom": 92, "cohesive_energy_eV_per_atom": 2.73, "band_gap_eV": 0.0, "states_at_fermi_level_per_eV_per_atom": 0.33, "unenhanced_sommerfeld_coefficient_mJ_per_K2_per_mol_of_atoms": 0.78, "density_g_per_cm3": 5.71, "volume_Å3_per_atom": 19.89, "magnetic_order": "none", "dimensions_of_bonding": 3, "is_polar": false, "nearest_neighbours_Å": {"Ag–Al": 2.62, "Mg–Ag": 2.76, "Ca–Ag": 3.15}, "neighbours": {"Ca": "8 Ag (6 at 3.15 and 2 at 3.35 Å) and 6 Mg at 3.57 Å", "Mg": "7 Ag (3 at 2.76 and 4 at 2.85 Å), 3 Al at 3.29 Å and 3 Ca at 3.57 Å", "Ag1": "3 Al at 2.83 Å, 4 Mg at 2.85 Å, 6 Ag (3 at 3.16 and 3 at 3.26 Å) and 1 Ca at 3.35 Å", "Ag2": "1 Al at 2.62 Å, 3 Mg at 2.76 Å, 3 Ca at 3.15 Å and 3 Ag at 3.16 Å", "Al": "8 Ag (2 at 2.62 and 6 at 2.83 Å) [cube]"}, "lowest_mixture_of_other_formulas": [{"formula": "MgAg", "space_group": "Pm-3m", "share_of_atoms": 0.5, "formation_energy_eV_per_atom": -0.211, "structure_is_from": "the Materials Project"}, {"formula": "Ca2Ag3Al", "space_group": "P6_3/mmc", "share_of_atoms": 0.25, "formation_energy_eV_per_atom": -0.317, "structure_is_from": "Alexandria"}, {"formula": "CaAg3Al2", "space_group": "Cmmm", "share_of_atoms": 0.25, "formation_energy_eV_per_atom": -0.275, "structure_is_by_analogy": true}], "energy_above_that_mixture_meV_per_atom": 92}, "structure": {"cell": {"a": 4.63, "c": 25.717}, "sites": [["Ca", "3a", 0, 0, 0], ["Mg", "6c", 0, 0, 0.2412], ["Ag", "6c", 0, 0, 0.1304], ["Ag", "6c", 0, 0, 0.3982], ["Al", "3b", 0, 0, 0.5]], "relaxed_in": "r²SCAN", "before_relaxation": {"source": "a calculated one from the Alexandria database", "space_group": "R-3m", "cell": {"a": 4.676, "c": 25.639}, "sites": [["Ca", "3a", 0, 0, 0], ["Mg", "6c", 0, 0, 0.2441], ["Ag", "6c", 0, 0, 0.13], ["Ag", "6c", 0, 0, 0.3961], ["Al", "3b", 0, 0, 0.5]]}}, "notes_on_the_results": {"notes": ["No lower state came from starting with parallel spins."]}, "run_times": {"relaxation_and_ground_state": ["The learned potential PET-MAD, first guess at the structure, which DFT may not use (8 atoms): 14 s on 4 vCPUs (AMD EPYC).", "r²SCAN single point, 5 runs (8 atoms): from 6 s (242 k-points, light settings) to 12 s (242 k-points, spin-polarised, light settings) on 4 vCPUs (Intel Xeon), summing to 48 s.", "r²SCAN relaxation (8 atoms, 256 k-points, 5 steps): 27 s on 4 vCPUs (Intel Xeon).", "r²SCAN single point with band energies (8 atoms, 338 k-points, bands at 154 k-points): 9 s on 16 vCPUs (Intel Xeon).", "Together these used 8.3 vCPU-minutes."]}}